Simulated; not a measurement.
{"pair": "Be–Sr", "atomic_numbers": [4, 38], "series": ["Short-range repulsion between Be and another atom", "Short-range repulsion between Sr and another atom"], "about": "The energy of two neutral atoms as they're pushed together, over that of the separate atoms in the same method. It sets how an ion scatters and slows in plasma etching, sputtering and implantation. Each value is that of the lowest electronic state found with the nuclei at rest. A real collision can be too fast to stay in that state, and can eject electrons, and in a solid the neighbours change the last few eV.", "method": "All-electron calculations in PySCF, spin-unrestricted, with scalar relativity (spin-free X2C), Gaussian nuclei, density fitting and no spin–orbit coupling. The basis is Dyall's uncontracted all-electron triple-zeta one, to which we added even-tempered diffuse functions, and d and f functions in its gaps. It has no counterpoise correction. Of the functionals, r²SCAN is the main one, and only ωB97M-V has a term for dispersion.", "search": "At each distance r²SCAN searched the spins and the numbers of filled σ, π, δ and φ orbitals, in the like double-zeta basis, with real orbitals and the symmetry C2v. It moved one electron at a time, tried the neighbouring distances' configurations and orbitals, and tried opposite spins on the two atoms. The other methods ranked up to twelve of its configurations within 2 eV of its lowest, in that basis. Its own lowest few and each of theirs were then run in the triple-zeta basis, where each method gives its lowest. They all start from r²SCAN's orbitals, so they can miss a state that it puts higher or lacks, as where Hartree–Fock would part the two spins further, or slide into another of the same symmetry. No solution's stability was tested, so one may be a saddle point, and too high. For each free atom, up to eight within 2 eV were run in every method. A d-block atom was also run from every high-spin filling of its s and d orbitals, and of their hybrids. Under about 100 eV, Hartree–Fock then made a like search of its own for the pair, and gives the lower of its two results. MP2 and CCSD(T) weren't run on that search's states.", "correlated_methods": "CCSD(T) is unrestricted MP2 in the triple-zeta basis, plus the difference between CCSD(T) and MP2 in the double-zeta one, without its highest empty orbitals. For the pair it's the lowest over the configurations that are lowest in r²SCAN, ωB97M-V or MP2. A run with an amplitude over 0.6 has broken down, and isn't counted, for the pair or for an atom. CCSD(T) also needs the same Hartree–Fock determinant in both bases. So under 100 eV it isn't given where a jump in the difference between their MP2 correlation energies suggests otherwise, as at about 0.2% of points. MP2 and CCSD(T) correlate the outer 32 of the 42 electrons, and are given only at distances where a gap still lies between those and the rest. In MP2 tests of four heavy pairs that freeze shallow shells, that raised the repulsion by up to 4% at 20 to 110 eV, and by up to 16% at a few eV.", "formulas": "ZBL, Kr–C and Molière aren't calculations of this pair. They're the general screened Coulomb formulas that simulators of sputtering and implantation use, with the last two on Firsov's screening length, as in SDTrimSP's manual (Mutzke et al., report IPP 2019-02).", "numerical_checks": "A sample of 89 pairs was searched again, about twice as widely. Atoms with open d shells are the hardest to search, and there is one such atom in 39 of those pairs, and two in 14. Of the sample's 1845 distances, the second search was over 0.05 eV lower at 5 (at worst by 0.08 eV, for Mg–La at 2.2 Å, or 4% of its energy of 2.11 eV), and the first at 4 (at worst by 0.12 eV, for Br–Zr at 2 Å, or 7.1% of its energy of -1.67 eV). At 24 test geometries of 12 pairs, a much finer grid, exact integrals on the same density, and dropping fewer nearly dependent functions each moved r²SCAN's repulsion by at most 0.004 eV, and at most 0.7%.", "lab_check": "This sort of pair hasn't been checked against measurements, which we have only for pairs of noble gases. Pairs of noble gases missed our check against 26 curves of 14 pairs, which were fitted to the scattering of fast beams between 1954 and 1974, and mostly come from one review (Leonas, Sov. Phys. Usp. 15, 266 (1973)). At the middles of those curves, from 0.4 to 78 eV, r²SCAN's closest approach is off by a mean 5.4% (the mark was 5%, the signed mean is +3.7% and the worst 13%), CCSD(T)'s by 5.4% and the ZBL formula's by 9.7%. In its changes between pairs, of a mean 0.61 Å, r²SCAN is off by 21% (the mark was a third), with the right sign in 219 of the 222 over 0.1 Å.", "doubts": ["Some of these results are doubtful; see the notes after them."], "free_atoms_in_r²SCAN": {"Be": {"spin": 0, "highest_filled_level_eV": -5.75}, "Sr": {"spin": 0, "highest_filled_level_eV": -3.58}}, "energies_eV": [{"distance_Å": 0.1, "r²SCAN": 10495.7, "LDA": 10491.1, "PBE0": 10495.1, "ωB97M-V": 10497.4, "Hartree–Fock": 10500.2, "MP2": 10497.2, "CCSD(T)": 10497.7, "ZBL": 10634.4, "Kr–C": 10657.6, "Molière": 10182.2}, {"distance_Å": 0.125, "r²SCAN": 7256.1, "LDA": 7251.7, "PBE0": 7255.5, "ωB97M-V": 7257.7, "Hartree–Fock": 7260.1, "MP2": 7257.3, "CCSD(T)": 7257.7, "ZBL": 7379.4, "Kr–C": 7378.2, "Molière": 7062.1}, {"distance_Å": 0.15, "r²SCAN": 5243.4, "LDA": 5239.7, "PBE0": 5243.1, "ωB97M-V": 5245.0, "Hartree–Fock": 5247.0, "MP2": 5244.4, "CCSD(T)": 5244.7, "ZBL": 5375.3, "Kr–C": 5372.7, "Molière": 5150.4}, {"distance_Å": 0.2, "r²SCAN": 3027.7, "LDA": 3024.3, "PBE0": 3027.5, "ωB97M-V": 3029.2, "Hartree–Fock": 3031.1, "MP2": 3028.4, "CCSD(T)": 3028.8, "ZBL": 3132.5, "Kr–C": 3146.5, "Molière": 3033.1}, {"distance_Å": 0.25, "r²SCAN": 1946.9, "LDA": 1943.0, "PBE0": 1946.8, "ωB97M-V": 1948.6, "Hartree–Fock": 1951.3, "MP2": 1948.1, "CCSD(T)": 1948.6, "ZBL": 1980.1, "Kr–C": 2008.4, "Molière": 1960.1}, {"distance_Å": 0.3, "r²SCAN": 1346.9, "LDA": 1342.5, "PBE0": 1347.3, "ωB97M-V": 1348.9, "Hartree–Fock": 1353.3, "MP2": 1349.1, "CCSD(T)": 1349.7, "ZBL": 1321.5, "Kr–C": 1355.4, "Molière": 1349.8}, {"distance_Å": 0.35, "r²SCAN": 959.8, "LDA": 955.8, "PBE0": 960.2, "ωB97M-V": 961.5, "Hartree–Fock": 966.3, "MP2": 962.0, "CCSD(T)": 962.6, "ZBL": 917.8, "Kr–C": 951.3, "Molière": 972.9}, {"distance_Å": 0.4, "r²SCAN": 691.0, "LDA": 687.8, "PBE0": 691.4, "ωB97M-V": 692.4, "Hartree–Fock": 696.3, "MP2": 692.7, "CCSD(T)": 693.1, "ZBL": 657.6, "Kr–C": 687.5, "Molière": 725.2}, {"distance_Å": 0.45, "r²SCAN": 505.6, "LDA": 503.0, "PBE0": 505.9, "ωB97M-V": 506.9, "Hartree–Fock": 510.1, "MP2": 507.0, "CCSD(T)": 507.4, "ZBL": 483.1, "Kr–C": 508.5, "Molière": 554.2}, {"distance_Å": 0.5, "r²SCAN": 377.5, "LDA": 375.3, "PBE0": 377.9, "ωB97M-V": 378.8, "Hartree–Fock": 381.6, "MP2": 378.8, "CCSD(T)": 379.2, "ZBL": 362.3, "Kr–C": 383.2, "Molière": 431.7}, {"distance_Å": 0.6, "r²SCAN": 224.5, "LDA": 222.6, "PBE0": 224.9, "ωB97M-V": 225.8, "Hartree–Fock": 227.9, "MP2": 225.8, "CCSD(T)": 226.0, "ZBL": 214.2, "Kr–C": 227.8, "Molière": 272.8}, {"distance_Å": 0.7, "r²SCAN": 143.0, "LDA": 141.3, "PBE0": 143.4, "ωB97M-V": 144.1, "Hartree–Fock": 146.3, "MP2": 144.2, "CCSD(T)": 144.5, "ZBL": 133.3, "Kr–C": 142.1, "Molière": 179.0}, {"distance_Å": 0.8, "r²SCAN": 94.64, "LDA": 93.06, "PBE0": 94.94, "ωB97M-V": 95.66, "Hartree–Fock": 97.72, "MP2": 95.83, "CCSD(T)": 96.13, "ZBL": 86.19, "Kr–C": 92.01, "Molière": 120.4}, {"distance_Å": 0.9, "r²SCAN": 63.29, "LDA": 61.9, "PBE0": 63.56, "ωB97M-V": 64.25, "Hartree–Fock": 66.14, "MP2": 64.46, "CCSD(T)": 64.77, "ZBL": 57.38, "Kr–C": 61.36, "Molière": 82.38}, {"distance_Å": 1.0, "r²SCAN": 42.4, "LDA": 41.25, "PBE0": 42.67, "ωB97M-V": 43.33, "Hartree–Fock": 44.95, "MP2": 43.58, "CCSD(T)": 43.84, "ZBL": 39.11, "Kr–C": 41.89, "Molière": 57.14}, {"distance_Å": 1.1, "r²SCAN": 28.57, "LDA": 27.66, "PBE0": 28.87, "ωB97M-V": 29.51, "Hartree–Fock": 30.81, "MP2": 29.82, "CCSD(T)": 29.98, "ZBL": 27.18, "Kr–C": 29.14, "Molière": 40.06}, {"distance_Å": 1.2, "r²SCAN": 19.54, "LDA": 18.83, "PBE0": 19.86, "ωB97M-V": 20.5, "Hartree–Fock": 21.48, "MP2": 20.89, "CCSD(T)": 20.94, "ZBL": 19.2, "Kr–C": 20.58, "Molière": 28.32}, {"distance_Å": 1.3, "r²SCAN": 13.67, "LDA": 13.15, "PBE0": 14.04, "ωB97M-V": 14.67, "Hartree–Fock": 15.32, "MP2": 15.07, "CCSD(T)": 15.06, "ZBL": 13.77, "Kr–C": 14.71, "Molière": 20.16}, {"distance_Å": 1.4, "r²SCAN": 9.844, "LDA": 9.486, "PBE0": 10.25, "ωB97M-V": 10.9, "Hartree–Fock": 11.25, "MP2": 11.24, "CCSD(T)": 11.23, "ZBL": 10.0, "Kr–C": 10.62, "Molière": 14.44}, {"distance_Å": 1.5, "r²SCAN": 7.294, "LDA": 7.076, "PBE0": 7.736, "ωB97M-V": 8.418, "Hartree–Fock": 8.508, "MP2": 8.67, "CCSD(T)": 8.675, "ZBL": 7.351, "Kr–C": 7.725, "Molière": 10.39}, {"distance_Å": 1.6, "r²SCAN": 5.532, "LDA": 5.419, "PBE0": 5.993, "ωB97M-V": 6.711, "Hartree–Fock": 6.613, "MP2": 6.898, "CCSD(T)": 6.905, "ZBL": 5.464, "Kr–C": 5.659, "Molière": 7.517}, {"distance_Å": 1.8, "r²SCAN": 3.293, "LDA": 3.287, "PBE0": 3.733, "ωB97M-V": 4.495, "Hartree–Fock": 4.227, "MP2": 4.672, "CCSD(T)": 4.625, "ZBL": 3.112, "Kr–C": 3.084, "Molière": 3.975}, {"distance_Å": 2.0, "r²SCAN": 1.978, "LDA": 2.025, "PBE0": 2.371, "ωB97M-V": 3.131, "Hartree–Fock": 2.821, "MP2": 3.388, "CCSD(T)": 3.251, "ZBL": 1.837, "Kr–C": 1.708, "Molière": 2.129}, {"distance_Å": 2.2, "r²SCAN": 1.238, "LDA": 1.317, "PBE0": 1.56, "ωB97M-V": 2.195, "Hartree–Fock": 1.989, "MP2": 2.124, "CCSD(T)": 2.132, "ZBL": 1.118, "Kr–C": 0.958, "Molière": 1.151}, {"distance_Å": 2.4, "r²SCAN": 0.509, "LDA": 0.633, "PBE0": 0.81, "ωB97M-V": 1.456, "Hartree–Fock": 1.179, "MP2": 1.394, "CCSD(T)": 1.383, "ZBL": 0.699, "Kr–C": 0.542, "Molière": 0.628}, {"distance_Å": 2.6, "r²SCAN": 0.134, "LDA": 0.296, "PBE0": 0.44, "ωB97M-V": 0.9, "Hartree–Fock": 0.678, "MP2": 1.033, "CCSD(T)": 0.887, "ZBL": 0.447, "Kr–C": 0.309, "Molière": 0.345}, {"distance_Å": 2.8, "r²SCAN": 0.004, "LDA": -0.098, "PBE0": 0.145, "ωB97M-V": 0.458, "Hartree–Fock": 0.453, "MP2": 0.678, "CCSD(T)": 0.449, "ZBL": 0.291, "Kr–C": 0.177, "Molière": 0.191}, {"distance_Å": 3.0, "r²SCAN": -0.205, "LDA": -0.299, "PBE0": -0.075, "ωB97M-V": 0.202, "Hartree–Fock": 0.18, "MP2": 0.465, "CCSD(T)": 0.202, "ZBL": 0.192, "Kr–C": 0.102, "Molière": 0.106}], "closest_approach": {"about": "The turning point of a head-on collision with that energy in the centre-of-mass frame, by interpolating each method's energies.", "values": [{"energy_eV": 1, "distance_Å": {"r²SCAN": 2.259, "LDA": 2.283, "PBE0": 2.337, "ωB97M-V": 2.561, "Hartree–Fock": 2.458, "MP2": 2.618, "CCSD(T)": 2.552, "ZBL": 2.247, "Kr–C": 2.185, "Molière": 2.246}, "formulas'_errors_in_%_of_r²SCAN's_distance": {"ZBL": -0.6, "Kr–C": -3.3, "Molière": -0.6}, "of_the_methods_but_Hartree–Fock": {"spread_in_%_of_r²SCAN's_distance": 15.9, "against_ZBL": "all stop the atoms farther apart"}}, {"energy_eV": 3, "distance_Å": {"r²SCAN": 1.836, "LDA": 1.837, "PBE0": 1.895, "ωB97M-V": 2.024, "Hartree–Fock": 1.968, "MP2": 2.057, "CCSD(T)": 2.041, "ZBL": 1.813, "Kr–C": 1.809, "Molière": 1.89}, "formulas'_errors_in_%_of_r²SCAN's_distance": {"ZBL": -1.2, "Kr–C": -1.5, "Molière": 2.9}, "of_the_methods_but_Hartree–Fock": {"spread_in_%_of_r²SCAN's_distance": 12.0, "against_ZBL": "all stop the atoms farther apart"}}, {"energy_eV": 10, "distance_Å": {"r²SCAN": 1.395, "LDA": 1.383, "PBE0": 1.408, "ωB97M-V": 1.432, "Hartree–Fock": 1.441, "MP2": 1.443, "CCSD(T)": 1.443, "ZBL": 1.4, "Kr–C": 1.419, "Molière": 1.512}, "formulas'_errors_in_%_of_r²SCAN's_distance": {"ZBL": 0.4, "Kr–C": 1.7, "Molière": 8.4}, "of_the_methods_but_Hartree–Fock": {"spread_in_%_of_r²SCAN's_distance": 4.3, "against_ZBL": "they disagree on the sign"}}, {"energy_eV": 30, "distance_Å": {"r²SCAN": 1.087, "LDA": 1.079, "PBE0": 1.09, "ωB97M-V": 1.096, "Hartree–Fock": 1.107, "MP2": 1.098, "CCSD(T)": 1.1, "ZBL": 1.072, "Kr–C": 1.092, "Molière": 1.183}, "formulas'_errors_in_%_of_r²SCAN's_distance": {"ZBL": -1.4, "Kr–C": 0.4, "Molière": 8.8}, "of_the_methods_but_Hartree–Fock": {"spread_in_%_of_r²SCAN's_distance": 1.9, "against_ZBL": "all stop the atoms farther apart"}}, {"energy_eV": 100, "distance_Å": {"r²SCAN": 0.786, "LDA": 0.782, "PBE0": 0.787, "ωB97M-V": 0.789, "Hartree–Fock": 0.794, "MP2": 0.789, "CCSD(T)": 0.79, "ZBL": 0.765, "Kr–C": 0.78, "Molière": 0.848}, "formulas'_errors_in_%_of_r²SCAN's_distance": {"ZBL": -2.7, "Kr–C": -0.8, "Molière": 7.9}, "of_the_methods_but_Hartree–Fock": {"spread_in_%_of_r²SCAN's_distance": 1.0, "against_ZBL": "all stop the atoms farther apart"}}, {"energy_eV": 300, "distance_Å": {"r²SCAN": 0.542, "LDA": 0.541, "PBE0": 0.543, "ωB97M-V": 0.543, "Hartree–Fock": 0.545, "MP2": 0.543, "CCSD(T)": 0.543, "ZBL": 0.535, "Kr–C": 0.546, "Molière": 0.579}, "formulas'_errors_in_%_of_r²SCAN's_distance": {"ZBL": -1.4, "Kr–C": 0.6, "Molière": 6.7}, "of_the_methods_but_Hartree–Fock": {"spread_in_%_of_r²SCAN's_distance": 0.4, "against_ZBL": "all stop the atoms farther apart"}}, {"energy_eV": 1000, "distance_Å": {"r²SCAN": 0.3438, "LDA": 0.3432, "PBE0": 0.3439, "ωB97M-V": 0.3441, "Hartree–Fock": 0.3448, "MP2": 0.3442, "CCSD(T)": 0.3443, "ZBL": 0.3378, "Kr–C": 0.3427, "Molière": 0.3456}, "formulas'_errors_in_%_of_r²SCAN's_distance": {"ZBL": -1.8, "Kr–C": -0.3, "Molière": 0.5}, "of_the_methods_but_Hartree–Fock": {"spread_in_%_of_r²SCAN's_distance": 0.3, "against_ZBL": "all stop the atoms farther apart"}}, {"energy_eV": 3000, "distance_Å": {"r²SCAN": 0.2009, "LDA": 0.2008, "PBE0": 0.2009, "ωB97M-V": 0.201, "Hartree–Fock": 0.2011, "MP2": 0.201, "CCSD(T)": 0.201, "ZBL": 0.2044, "Kr–C": 0.205, "Molière": 0.2012}, "formulas'_errors_in_%_of_r²SCAN's_distance": {"ZBL": 1.7, "Kr–C": 2.0, "Molière": 0.1}, "of_the_methods_but_Hartree–Fock": {"spread_in_%_of_r²SCAN's_distance": 0.1, "against_ZBL": "all stop the atoms closer together"}}]}, "momentum_transfer_cross_section": {"about": "The classical scattering integral of 1 − cos θ over the impact area, at that energy in the centre-of-mass frame, by our own quadrature. A calculated curve counts only where it's positive, so the pair's attraction is left out. The nuclear stopping is the energy that the moving atom loses to one at rest, integrated over the impact area, and so is that area times half its loss in a head-on collision. It's for the elements' mean masses, and leaves out electronic stopping.", "values": [{"energy_eV": 100, "area_Å²": {"r²SCAN": 2.42, "LDA": 2.38, "PBE0": 2.42, "ωB97M-V": 2.43, "Hartree–Fock": 2.47, "MP2": 2.43, "CCSD(T)": 2.44, "ZBL": 2.29, "Kr–C": 2.39, "Molière": 2.83}, "formulas'_errors_in_%_of_r²SCAN's_area": {"ZBL": -5.0, "Kr–C": -1.2, "Molière": 17.3}, "nuclear_stopping": {"Be on Sr": {"energy_in_the_laboratory_eV": 110, "eV_Å²": {"r²SCAN": 45.1, "ZBL": 42.8}}, "Sr on Be": {"energy_in_the_laboratory_eV": 1072, "eV_Å²": {"r²SCAN": 438.0, "ZBL": 416.0}}}}, {"energy_eV": 300, "area_Å²": {"r²SCAN": 1.22, "LDA": 1.21, "PBE0": 1.22, "ωB97M-V": 1.22, "Hartree–Fock": 1.23, "MP2": 1.22, "CCSD(T)": 1.22, "ZBL": 1.17, "Kr–C": 1.22, "Molière": 1.42}, "formulas'_errors_in_%_of_r²SCAN's_area": {"ZBL": -4.0, "Kr–C": 0.1, "Molière": 16.0}, "nuclear_stopping": {"Be on Sr": {"energy_in_the_laboratory_eV": 331, "eV_Å²": {"r²SCAN": 68.3, "ZBL": 65.5}}, "Sr on Be": {"energy_in_the_laboratory_eV": 3217, "eV_Å²": {"r²SCAN": 664.0, "ZBL": 637.0}}}}, {"energy_eV": 1000, "area_Å²": {"r²SCAN": 0.516, "LDA": 0.514, "PBE0": 0.516, "ωB97M-V": 0.517, "Hartree–Fock": 0.519, "MP2": 0.517, "CCSD(T)": 0.517, "ZBL": 0.498, "Kr–C": 0.516, "Molière": 0.552}, "formulas'_errors_in_%_of_r²SCAN's_area": {"ZBL": -3.6, "Kr–C": 0.0, "Molière": 6.8}, "nuclear_stopping": {"Be on Sr": {"energy_in_the_laboratory_eV": 1103, "eV_Å²": {"r²SCAN": 96.3, "ZBL": 92.9}}, "Sr on Be": {"energy_in_the_laboratory_eV": 10722, "eV_Å²": {"r²SCAN": 936.0, "ZBL": 903.0}}}}, {"energy_eV": 3000, "area_Å²": {"r²SCAN": 0.199, "LDA": 0.198, "PBE0": 0.199, "ωB97M-V": 0.199, "Hartree–Fock": 0.199, "MP2": 0.199, "CCSD(T)": 0.199, "ZBL": 0.199, "Kr–C": 0.203, "Molière": 0.201}, "formulas'_errors_in_%_of_r²SCAN's_area": {"ZBL": 0.2, "Kr–C": 2.0, "Molière": 1.2}, "nuclear_stopping": {"Be on Sr": {"energy_in_the_laboratory_eV": 3309, "eV_Å²": {"r²SCAN": 111.0, "ZBL": 111.0}}, "Sr on Be": {"energy_in_the_laboratory_eV": 32167, "eV_Å²": {"r²SCAN": 1080.0, "ZBL": 1080.0}}}}]}, "electronic_states": {"about": "In r²SCAN. The screening is the energy as a share of the bare nuclei's repulsion. The spin is the excess of electrons with one spin over those with the other, or 2S. Where S² is well over S(S + 1), the determinant mixes several spin states, and its spin needn't be the true ground state's. Other methods' spins are given where their lowest configuration's differs. A dipole is positive if the second atom's end is. The next configuration's energy is over the lowest's, and is given only where one that was run lies within 1 eV. It has to differ in its numbers of σ, π, δ or φ electrons, or of doubly filled orbitals.", "values": [{"distance_Å": 0.1, "screening": 0.48, "electrons": "19 σ, 18 π, 5 δ", "spin": 4, "S²": 6.0, "highest_filled_level_eV": -3.9, "dipole_D": 0.57, "starts_tried": 17}, {"distance_Å": 0.125, "screening": 0.414, "electrons": "19 σ, 18 π, 5 δ", "spin": 4, "S²": 6.0, "highest_filled_level_eV": -3.86, "dipole_D": 0.46, "next_configuration_eV": 0.92, "starts_tried": 18}, {"distance_Å": 0.15, "screening": 0.359, "electrons": "19 σ, 18 π, 5 δ", "spin": 4, "S²": 6.0, "highest_filled_level_eV": -3.84, "dipole_D": 0.39, "next_configuration_eV": 0.82, "starts_tried": 17}, {"distance_Å": 0.2, "screening": 0.277, "electrons": "19 σ, 18 π, 5 δ", "spin": 4, "S²": 6.0, "highest_filled_level_eV": -3.88, "dipole_D": 0.39, "next_configuration_eV": 0.79, "starts_tried": 20}, {"distance_Å": 0.25, "screening": 0.222, "electrons": "19 σ, 18 π, 5 δ", "spin": 4, "S²": 6.0, "highest_filled_level_eV": -3.96, "dipole_D": 0.48, "spin_in_other_methods": {"LDA": 0, "ωB97M-V": 0}, "next_configuration_eV": 0.69, "starts_tried": 18}, {"distance_Å": 0.3, "screening": 0.185, "electrons": "19 σ, 18 π, 5 δ", "spin": 4, "S²": 6.01, "highest_filled_level_eV": -3.54, "dipole_D": 0.41, "spin_in_other_methods": {"LDA": 2, "ωB97M-V": 2, "MP2": 2, "CCSD(T)": 2}, "next_configuration_eV": 0.39, "starts_tried": 20}, {"distance_Å": 0.35, "screening": 0.153, "electrons": "19 σ, 19 π, 4 δ", "spin": 2, "S²": 2.01, "highest_filled_level_eV": -3.04, "dipole_D": -0.49, "spin_in_other_methods": {"Hartree–Fock": 4}, "next_configuration_eV": 0.06, "starts_tried": 20}, {"distance_Å": 0.4, "screening": 0.126, "electrons": "19 σ, 19 π, 4 δ", "spin": 2, "S²": 2.01, "highest_filled_level_eV": -2.9, "dipole_D": -0.59, "next_configuration_eV": 0.48, "starts_tried": 20}, {"distance_Å": 0.45, "screening": 0.104, "electrons": "19 σ, 19 π, 4 δ", "spin": 2, "S²": 2.01, "highest_filled_level_eV": -2.88, "dipole_D": -0.49, "next_configuration_eV": 0.55, "starts_tried": 19}, {"distance_Å": 0.5, "screening": 0.0862, "electrons": "19 σ, 19 π, 4 δ", "spin": 2, "S²": 2.01, "highest_filled_level_eV": -2.86, "dipole_D": -0.33, "next_configuration_eV": 0.51, "starts_tried": 19}, {"distance_Å": 0.6, "screening": 0.0615, "electrons": "19 σ, 19 π, 4 δ", "spin": 2, "S²": 2.01, "highest_filled_level_eV": -2.68, "dipole_D": -0.04, "next_configuration_eV": 0.14, "starts_tried": 18}, {"distance_Å": 0.7, "screening": 0.0457, "electrons": "20 σ, 18 π, 4 δ", "spin": 2, "S²": 2.02, "highest_filled_level_eV": -3.84, "dipole_D": 3.05, "next_configuration_eV": 0.5, "starts_tried": 15}, {"distance_Å": 0.8, "screening": 0.0346, "electrons": "20 σ, 18 π, 4 δ", "spin": 2, "S²": 2.02, "highest_filled_level_eV": -3.99, "dipole_D": 3.9, "next_configuration_eV": 0.95, "starts_tried": 17}, {"distance_Å": 0.9, "screening": 0.026, "electrons": "20 σ, 18 π, 4 δ", "spin": 2, "S²": 2.02, "highest_filled_level_eV": -3.95, "dipole_D": 4.52, "starts_tried": 17}, {"distance_Å": 1.0, "screening": 0.0194, "electrons": "20 σ, 18 π, 4 δ", "spin": 2, "S²": 2.03, "highest_filled_level_eV": -3.84, "dipole_D": 4.99, "next_configuration_eV": 1.0, "starts_tried": 19}, {"distance_Å": 1.1, "screening": 0.0144, "electrons": "20 σ, 18 π, 4 δ", "spin": 2, "S²": 2.05, "highest_filled_level_eV": -3.72, "dipole_D": 5.33, "next_configuration_eV": 0.89, "starts_tried": 19}, {"distance_Å": 1.2, "screening": 0.0107, "electrons": "20 σ, 18 π, 4 δ", "spin": 2, "S²": 2.07, "highest_filled_level_eV": -3.63, "dipole_D": 5.49, "next_configuration_eV": 0.8, "starts_tried": 19}, {"distance_Å": 1.3, "screening": 0.00812, "electrons": "20 σ, 18 π, 4 δ", "spin": 2, "S²": 2.13, "highest_filled_level_eV": -3.59, "dipole_D": 5.38, "next_configuration_eV": 0.76, "starts_tried": 18}, {"distance_Å": 1.4, "screening": 0.0063, "electrons": "20 σ, 18 π, 4 δ", "spin": 2, "S²": 2.21, "highest_filled_level_eV": -3.58, "dipole_D": 4.97, "next_configuration_eV": 0.75, "starts_tried": 18}, {"distance_Å": 1.5, "screening": 0.005, "electrons": "20 σ, 18 π, 4 δ", "spin": 2, "S²": 2.28, "highest_filled_level_eV": -3.59, "dipole_D": 4.49, "next_configuration_eV": 0.64, "starts_tried": 20}, {"distance_Å": 1.6, "screening": 0.00404, "electrons": "20 σ, 18 π, 4 δ", "spin": 2, "S²": 2.3, "highest_filled_level_eV": -3.6, "dipole_D": 4.18, "next_configuration_eV": 0.57, "starts_tried": 19}, {"distance_Å": 1.8, "screening": 0.00271, "electrons": "20 σ, 18 π, 4 δ", "spin": 2, "S²": 2.23, "highest_filled_level_eV": -3.62, "dipole_D": 4.37, "next_configuration_eV": 0.57, "starts_tried": 18}, {"distance_Å": 2.0, "screening": 0.00181, "electrons": "20 σ, 18 π, 4 δ", "spin": 2, "S²": 2.16, "highest_filled_level_eV": -3.25, "dipole_D": 5.25, "next_configuration_eV": 0.59, "starts_tried": 18}, {"distance_Å": 2.2, "screening": 0.00124, "electrons": "20 σ, 18 π, 4 δ", "spin": 2, "S²": 2.12, "highest_filled_level_eV": -2.81, "dipole_D": 6.23, "next_configuration_eV": 0.03, "starts_tried": 17}, {"distance_Å": 2.4, "screening": 0.000558, "electrons": "21 σ, 17 π, 4 δ", "spin": 2, "S²": 2.07, "highest_filled_level_eV": -3.25, "dipole_D": 2.7, "next_configuration_eV": 0.41, "starts_tried": 17}, {"distance_Å": 2.6, "screening": 0.00016, "electrons": "21 σ, 17 π, 4 δ", "spin": 2, "S²": 2.07, "highest_filled_level_eV": -3.0, "dipole_D": 3.27, "spin_in_other_methods": {"LDA": 0, "ωB97M-V": 0, "CCSD(T)": 0}, "next_configuration_eV": 0.27, "starts_tried": 18}, {"distance_Å": 2.8, "screening": 4.76e-06, "electrons": "22 σ, 16 π, 4 δ", "spin": 0, "S²": 0.59, "highest_filled_level_eV": -3.29, "dipole_D": 1.61, "next_configuration_eV": 0.0, "starts_tried": 19}, {"distance_Å": 3.0, "screening": -0.00028, "electrons": "22 σ, 16 π, 4 δ", "spin": 0, "S²": 0.51, "highest_filled_level_eV": -3.37, "dipole_D": 1.62, "next_configuration_eV": 0.24, "starts_tried": 17}]}, "convergence_with_the_basis": [{"distance_Å": 0.2, "r²SCAN_eV": {"double_zeta": 3039.9, "triple_zeta": 3027.7, "quadruple_zeta": 3026.7}, "triple_over_quadruple_in_%": 0.0}, {"distance_Å": 0.5, "r²SCAN_eV": {"double_zeta": 378.9, "triple_zeta": 377.5, "quadruple_zeta": 377.4}, "triple_over_quadruple_in_%": 0.0}, {"distance_Å": 1.1, "r²SCAN_eV": {"double_zeta": 28.91, "triple_zeta": 28.57, "quadruple_zeta": 28.51}, "triple_over_quadruple_in_%": 0.2}, {"distance_Å": 1.8, "r²SCAN_eV": {"double_zeta": 3.352, "triple_zeta": 3.293, "quadruple_zeta": 3.277}, "triple_over_quadruple_in_%": 0.5}], "against_VASP": {"about": "How close VASP's PAW files can come. These are other runs than those above: r²SCAN without spin and with Fermi smearing of 0.3 eV, for the pair and its atoms, so that both codes treat spin and occupations alike. The values are free energies. VASP had its PBE-made files, a cubic box of 11 Å and the stated cutoff. Its error is against PySCF with all electrons, and includes those of its frozen cores, its overlapping spheres, its cutoff and its box, and that of PySCF's basis. The box's reached 3.5% in tests with Cs, at 3 eV. VASP's error is given as a percentage only where the all-electron repulsion is over 3 eV. A null is a run that didn't converge or finish, as VASP's may not where its spheres overlap far.", "values": [{"distance_Å": 0.6, "all_electrons_eV": 224.6, "VASP_eV": {"Be and Sr_sv at 400 eV": 163.1, "Be_sv and Sr_sv at 400 eV": null, "Be_sv_GW and Sr_sv_GW at 900 eV": 259.7}, "error_in_%": {"Be and Sr_sv at 400 eV": -27.4, "Be_sv_GW and Sr_sv_GW at 900 eV": 15.6}}, {"distance_Å": 0.7, "all_electrons_eV": 143.5, "VASP_eV": {"Be and Sr_sv at 400 eV": 112.3, "Be_sv and Sr_sv at 400 eV": 172.0, "Be_sv_GW and Sr_sv_GW at 900 eV": 172.0}, "error_in_%": {"Be and Sr_sv at 400 eV": -21.7, "Be_sv and Sr_sv at 400 eV": 19.9, "Be_sv_GW and Sr_sv_GW at 900 eV": 19.9}}, {"distance_Å": 0.8, "all_electrons_eV": 95.16, "VASP_eV": {"Be and Sr_sv at 400 eV": 78.91, "Be_sv and Sr_sv at 400 eV": 119.1, "Be_sv_GW and Sr_sv_GW at 900 eV": 111.2}, "error_in_%": {"Be and Sr_sv at 400 eV": -17.1, "Be_sv and Sr_sv at 400 eV": 25.2, "Be_sv_GW and Sr_sv_GW at 900 eV": 16.9}}, {"distance_Å": 0.9, "all_electrons_eV": 63.83, "VASP_eV": {"Be and Sr_sv at 400 eV": 55.68, "Be_sv and Sr_sv at 400 eV": 80.4, "Be_sv_GW and Sr_sv_GW at 900 eV": 71.03}, "error_in_%": {"Be and Sr_sv at 400 eV": -12.8, "Be_sv and Sr_sv at 400 eV": 26.0, "Be_sv_GW and Sr_sv_GW at 900 eV": 11.3}}, {"distance_Å": 1.0, "all_electrons_eV": 42.92, "VASP_eV": {"Be and Sr_sv at 400 eV": 39.05, "Be_sv and Sr_sv at 400 eV": 52.45, "Be_sv_GW and Sr_sv_GW at 900 eV": 45.26}, "error_in_%": {"Be and Sr_sv at 400 eV": -9.0, "Be_sv and Sr_sv at 400 eV": 22.2, "Be_sv_GW and Sr_sv_GW at 900 eV": 5.5}}, {"distance_Å": 1.1, "all_electrons_eV": 29.07, "VASP_eV": {"Be and Sr_sv at 400 eV": 27.36, "Be_sv and Sr_sv at 400 eV": 33.71, "Be_sv_GW and Sr_sv_GW at 900 eV": 29.37}, "error_in_%": {"Be and Sr_sv at 400 eV": -5.9, "Be_sv and Sr_sv at 400 eV": 15.9, "Be_sv_GW and Sr_sv_GW at 900 eV": 1.0}}, {"distance_Å": 1.2, "all_electrons_eV": 20.02, "VASP_eV": {"Be and Sr_sv at 400 eV": 19.33, "Be_sv and Sr_sv at 400 eV": 21.96, "Be_sv_GW and Sr_sv_GW at 900 eV": 19.88}, "error_in_%": {"Be and Sr_sv at 400 eV": -3.4, "Be_sv and Sr_sv at 400 eV": 9.7, "Be_sv_GW and Sr_sv_GW at 900 eV": -0.7}}, {"distance_Å": 1.3, "all_electrons_eV": 14.14, "VASP_eV": {"Be and Sr_sv at 400 eV": 13.92, "Be_sv and Sr_sv at 400 eV": 14.88, "Be_sv_GW and Sr_sv_GW at 900 eV": 14.13}, "error_in_%": {"Be and Sr_sv at 400 eV": -1.6, "Be_sv and Sr_sv at 400 eV": 5.2, "Be_sv_GW and Sr_sv_GW at 900 eV": -0.1}}, {"distance_Å": 1.4, "all_electrons_eV": 10.32, "VASP_eV": {"Be and Sr_sv at 400 eV": 10.29, "Be_sv and Sr_sv at 400 eV": 10.62, "Be_sv_GW and Sr_sv_GW at 900 eV": 10.43}, "error_in_%": {"Be and Sr_sv at 400 eV": -0.2, "Be_sv and Sr_sv at 400 eV": 2.9, "Be_sv_GW and Sr_sv_GW at 900 eV": 1.0}}, {"distance_Å": 1.5, "all_electrons_eV": 7.776, "VASP_eV": {"Be and Sr_sv at 400 eV": 7.822, "Be_sv and Sr_sv at 400 eV": 7.927, "Be_sv_GW and Sr_sv_GW at 900 eV": 7.881}, "error_in_%": {"Be and Sr_sv at 400 eV": 0.6, "Be_sv and Sr_sv at 400 eV": 1.9, "Be_sv_GW and Sr_sv_GW at 900 eV": 1.3}}, {"distance_Å": 1.6, "all_electrons_eV": 5.995, "VASP_eV": {"Be and Sr_sv at 400 eV": 6.057, "Be_sv and Sr_sv at 400 eV": 6.101, "Be_sv_GW and Sr_sv_GW at 900 eV": 6.063}, "error_in_%": {"Be and Sr_sv at 400 eV": 1.0, "Be_sv and Sr_sv at 400 eV": 1.8, "Be_sv_GW and Sr_sv_GW at 900 eV": 1.1}}, {"distance_Å": 1.8, "all_electrons_eV": 3.604, "VASP_eV": {"Be and Sr_sv at 400 eV": 3.656, "Be_sv and Sr_sv at 400 eV": 3.664, "Be_sv_GW and Sr_sv_GW at 900 eV": 3.647}, "error_in_%": {"Be and Sr_sv at 400 eV": 1.4, "Be_sv and Sr_sv at 400 eV": 1.7, "Be_sv_GW and Sr_sv_GW at 900 eV": 1.2}}]}, "notes_on_the_results": {"doubts": ["At 1.2, 1.3, 1.4, 1.5, 1.6, 1.8, 2, 2.6, 2.8, 3 Å a coupled-cluster amplitude is over 0.25, so one determinant describes the pair poorly, and MP2 and CCSD(T) are less sure there."]}, "run_times": ["a free atom's levels in PySCF, in r²SCAN and then Hartree–Fock, to choose its frozen core, 2 runs (1 atoms): 2 to 3 s each on 16 vCPUs (AMD EPYC).", "all-electron runs of a free atom in PySCF: a search of its configurations in r²SCAN, and then LDA, PBE0, ωB97M-V, Hartree–Fock, MP2 and CCSD(T), 2 runs (1 atoms): 8 to 61 s each on 16 vCPUs (AMD EPYC).", "all-electron runs of the pair at each distance in PySCF: a search of its configurations in r²SCAN, and then LDA, PBE0, ωB97M-V, Hartree–Fock, MP2 and CCSD(T) (2 atoms): 3,958 s on 16 vCPUs (AMD EPYC).", "a search of the pair's configurations, in all-electron Hartree–Fock in PySCF (2 atoms): 713 s on 16 vCPUs (AMD EPYC).", "all-electron r²SCAN single points without spin in PySCF, of the pair and its atoms (2 atoms): 39 s on 16 vCPUs (AMD EPYC)."]}